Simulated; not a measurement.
{"formula": "Ba3ZnRuIrO9", "space_group": "P-3m1", "property": "band gap and magnetic moments under pressure", "method": {"name": "r²SCAN, from cells of slightly less and more volume with the shape and atoms relaxed, at 0 K", "program": "dft", "known_error": "In our tests of r²SCAN on nine mostly stiff crystals without moments, the gap's dE/d ln V was on average 1.0 eV from the measured one and its dE/dP 7 meV per GPa, though a soft crystal's error per GPa can be many times that, and those tests say nothing of a magnet's slopes."}, "notes": ["The remaining notes are on the crystal's structure and ground state.", "The ground state's band edges weren't searched for again with spin–orbit coupling, so its gap with that may be too wide. The ground state's two gaps alone don't show whether spin–orbit coupling has inverted the bands.", "The magnetic orders were compared without spin–orbit coupling, which is strong on Ru and Ir, and can change which is lowest.", "r²SCAN can choose the wrong magnetic order, or give one to a crystal that really has none."], "caution": "Some of these results are doubtful; see the notes after them.", "structure": {"cell": {"a": 5.78, "c": 14.242}, "sites": [["Ba", "2c", 0, 0, 0.2488], ["Ba", "2d", "1/3", "2/3", 0.0877], ["Ba", "2d", "1/3", "2/3", 0.4108], ["Zn", "1a", 0, 0, 0], ["Zn", "1b", 0, 0, 0.5], ["Ru", "2d", "1/3", "2/3", 0.6533], ["Ir", "2d", "1/3", "2/3", 0.8443], ["O", "6i", 0.1716, 0.8284, 0.5835], ["O", "6i", 0.1706, 0.8294, 0.9171], ["O", "6i", 0.484, 0.516, 0.7496]], "relaxed_in": "r²SCAN", "starting_structure": "a calculated one from the Materials Project"}, "values": {"gap_slope_with_pressure_meV_per_GPa": -6.0, "gap_slope_with_log_volume_eV": 0.71, "least_direct_gap_slope_with_log_volume_eV": 0.71, "log_moment_slope_with_log_volume": 0.41, "hydrostatic_bulk_modulus_GPa": 119}, "ground_state": {"method": "r²SCAN", "program": "dft", "energy_above_hull_meV_per_atom": 5, "band_gap_eV": 0.15, "band_gap_with_spin_orbit_eV": 0.07, "magnetic_order": "antiferromagnetic"}, "notes_on_the_results": {"notes": ["With 1% less and more volume (steps of 0.01 in ln V), and the shape and atoms relaxed, in the same magnetic order, the pressure changes by +1.22 and −1.16 GPa, which is a bulk modulus of 119 GPa. Each 1% of volume changes a by 0.33% and c by 0.33%.", "The r²SCAN gap changes by −7 meV when squeezed and by +7 meV when stretched, so dE/d ln V is 0.71 eV and dE/dP is −6.0 meV per GPa.", "The gap stays direct, so the least direct gap has nearly the same slope.", "The integral of the spin density's size, which is 0.31 μB per atom, changes by −0.44% when squeezed and by +0.38% when stretched, so d ln m/d ln V is 0.41.", "A slope of under 1 eV in the volume is within the method's error, so even its sign is unsure.", "Spin–orbit coupling more than halves the gap in r²SCAN, so these values, which leave it out, may be far off.", "The remaining notes are on the crystal's structure and ground state.", "In its magnetic order, a distortion strains the crystal by up to 0.3% and shifts atoms by up to 0.02 Å, which is averaged out in the structure that is given.", "Without a U, the gap in r²SCAN of a compound with moments on an open d shell can be several times too narrow."]}, "run_times": {"this_property": ["r²SCAN relaxation in a fixed cell, 7 runs (60 atoms, 64 k-points, spin-polarised): from 56 s (1 step) to 8.1 min (7 steps) on 16 vCPUs, summing to 30 min.", "r²SCAN single point with band energies, 3 runs (60 atoms, 64 k-points, spin-polarised): from 4.0 min to 5.8 min (both of those: bands at 79 k-points) on 16 vCPUs (Intel Xeon), summing to 14 min.", "Together these used 12 vCPU-hours."]}}